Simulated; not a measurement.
{"formula": "Ca4ZnSn2", "space_group": "R-3m", "property": "surface energy and work function", "of": {"face": "(0 1 -1 2)", "terminations": ["Zn, with 2 Ca at 1.09 Å beneath it as cut", "2 Ca, with 2 Sn at 1.09 Å beneath it as cut"]}, "method": {"name": "r²SCAN on a slab", "program": "dft", "known_error": "In our r²SCAN tests, work functions were 0.2 eV too low on average and up to 0.7 (37 faces of 16 crystals), and five elements' mean surface energies within 21% of measurement; compounds' are untested."}, "notes": ["The surface stress is rough: in our test on one face of a metal, it went from 0.8 to 1.9 N/m with the mesh and the thickness.", "The slab's two sides differ, so its energy and stress are their means, and any pair of numbers is in the order of the terminations.", "The slab is bare and stoichiometric. A learned potential (PET-OMat) chose its cut and starting positions, from which r²SCAN relaxed it, with its middle held. A reconstruction may have been missed, and no other thickness was tried.", "The values leave out spin–orbit coupling."], "caution": "Some of these results are doubtful; see the notes after them.", "structure": {"cell": {"a": 5.335, "c": 26.083}, "sites": [["Ca", "6c", 0, 0, 0.1237], ["Ca", "6c", 0, 0, 0.3739], ["Zn", "3a", 0, 0, 0], ["Sn", "6c", 0, 0, 0.2488]], "relaxed_in": "r²SCAN", "starting_structure": "a calculated one from the Alexandria database", "slab": {"atoms": 28, "thickness_A": 17.4, "surface_cell": {"a": 5.33, "b": 9.22, "gamma": 90.0}}}, "values": {"mean_surface_energy_J_per_m2": 0.58, "work_function_eV": null, "mean_tensile_surface_stress_averaged_over_directions_N_per_m": 0.8, "outer_atoms_move_out_from_slab_middle_A": [{"Zn": -0.17}, {"Ca": -0.12}]}, "ground_state": {"method": "r²SCAN", "program": "dft", "energy_above_hull_meV_per_atom": 48, "magnetic_order": "none"}, "notes_on_the_results": {"notes": ["The crystal has next to no gap, but the slab has one of 0.27 eV, and its Fermi level is taken at the middle of that. So its levels are unreliable, and aren't given as values.", "The cut breaks 12.2 Ca–Ca (3.74 to 3.81 Å), 8.1 Ca–Sn (3.25 to 3.29 Å) and 8.1 Ca–Zn (3.23 to 3.26 Å) bonds per nm², for the two new faces together.", "Another cut of this face gives 0.58 J/m²."]}, "run_times": {"this_property": ["The learned potential PET-OMat, first guess at the structure, which DFT may not use (7 atoms): 8 s on 4 vCPUs (AMD EPYC).", "The learned potential PET-OMat, screening and relaxations of candidate slabs, 3 runs (at most 112 atoms): from 43 s (1 face) to 3.1 min (14 faces) on 16 vCPUs, summing to 4.5 min.", "r²SCAN relaxation in a fixed cell, 4 runs (cell with vacuum): from 9 s (14 atoms, 49 k-points, 3 steps) to 1.7 min (56 atoms, 16 k-points, 4 steps) on 16 vCPUs (Intel Xeon), summing to 4.0 min.", "r²SCAN single point, 5 runs: from 11 s (14 atoms, 121 k-points, cell with vacuum) to 2.3 min (56 atoms, 36 k-points, cell with vacuum) on 16 vCPUs (Intel Xeon), summing to 6.0 min.", "r²SCAN single point, 3 runs (7 atoms): from 68 s (968 k-points) to 2.0 min (990 k-points) on 4 vCPUs (Intel Xeon), summing to 5.2 min.", "r²SCAN single point with band energies, 4 runs (cell with vacuum): from 19 s (14 atoms, 121 k-points, bands at 12 k-points) to 4.3 min (56 atoms, 36 k-points, bands at 12 k-points) on 16 vCPUs (Intel Xeon), summing to 8.5 min.", "Together these used 6.5 vCPU-hours.", "These runs were for 4 cuts of its faces together."]}}